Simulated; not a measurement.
{"material": "Fm-3m CaF₂(110) on P4₂/mnm RuO₂(100)", "what": "A dielectric film's permittivity, and the inverse capacitance of its ideal interface, calculated in r²SCAN+rVV10", "check_against_measurements": "The interface capacitance from this method failed its check against measurements, so it is only an ideal, abrupt interface's and shouldn't be taken for a real device's. On six measured capacitors it did worse than guessing, being about 60 m²/F too low for two of amorphous Al₂O₃, for which sapphire stood in, and from 7 too low to 9 too high for the others. The permittivities were far better than guessing, but also missed the bars that were set beforehand: the static one through a few crystals with soft modes, and the electronic one narrowly.", "cell": {"method": "Both lattices are from r²SCAN+rVV10 in VASP, and the electrode is strained to fit the film. This is the pair's smallest fit, whose faces needn't be those that would grow. The learned potential PET-MAD, with D3's dispersion, relaxed 32 placings and chose the endings and how the two lie. r²SCAN+rVV10 in our DFT code then relaxed the stack to 0.01 eV/Å, within any symmetry that it nearly had, and with the electrode's last 3 Å held where that potential left it. The DFT runs have no spin. It wasn't searched for unstable modes, and nothing tests whether the two would react.", "film": {"bulk_lattice_lengths_A": [5.427, 5.427, 5.427], "atoms": 66, "thickness_between_outer_atoms_A": 20.7, "plane_at_the_interface_before_relaxing": "2 Ca and 4 F"}, "electrode": {"bulk_lattice_lengths_A": [4.469, 4.469, 3.11], "atoms": 54, "thickness_between_outer_atoms_A": 13.1, "plane_at_the_interface_before_relaxing": "3 O", "strain_in_the_plane": "+0.7% and −0.8%"}, "shortest_distance_across": "2.02 Å, from the electrode's Ru to the film's F"}, "definitions": "The permittivity is along the film's normal. For a film of thickness t, 1/C per area is t/(ε ε₀) plus this one interface's inverse capacitance, and a capacitor's other interface adds its own. t counts from where the film would begin if all its atoms had the density of its middle, and each Å by which that plane is moved into the film adds 11.29/ε m²/F. A negative value only means that the film acts thinner than t. The added oxide thickness is the same quantity in Å of SiO₂. The electrode's imperfect screening is included. A small part of that, the Fermi level's rise within its bands, was worked out from its levels outside the program. Here t counts from 1.09 Å above the electrode's highest atom. Our DFT code's own output counts t from the input's dielectric_boundary, midway between the two sides, and lacks that small part, so it prints another value.", "with_relaxed_ions": {"method": "r²SCAN+rVV10, on 5×4 k-points with 0.15 eV of Gaussian smearing. A charged sheet over the film draws in 3×10¹² electrons per cm², and the values come from a straight line through the potential's change in the film. The ions relax in its field, at 0 K, with the film free along its normal and in shear but clamped in its plane. Constant forces cancel those that the first relaxation left.", "program": "Our DFT code (PAW, 500 eV)", "known_error": "The permittivity was a median of 4% from measurements at room temperature, on 39 crystals, but four of the five measured above 30 came out 18 to 110% too high. The inverse capacitance failed its check, and in trials on about 40 stacks a thicker film, a tighter relaxation or an electrode's finer k-mesh moved it by up to 0.8 m²/F, but for one that then fell into another structure.", "warnings": ["Some of these results are doubtful; see the notes after them."], "errors_from_the_lines_bend_and_any_leak_alone": {"permittivity": 0.1, "inverse_capacitance_m2_per_F": 0.3}, "static_permittivity": 7.0, "inverse_interface_capacitance_m2_per_F": 3.9, "added_oxide_thickness_A": 1.3, "notes_on_the_results": {"warnings": ["The gate stack's results may be inaccurate because the permittivity varies by 1.9% near the middle of the film. Use a thicker film of one material."]}}, "with_frozen_ions": {"method": "r²SCAN+rVV10, on 5×4 k-points with 0.15 eV of Gaussian smearing. A charged sheet over the film draws in 3×10¹² electrons per cm², and the values come from a straight line through the potential's change in the film. The ions are frozen.", "program": "Our DFT code (PAW, 500 eV)", "known_error": "The permittivity was 5% too high on average, against 36 measured crystals. This inverse capacitance wasn't compared with measurements. A k-mesh twice as fine moved it by up to 0.3 m²/F on ten electrodes. VASP repeated it within 0.5 on five of the six stacks that had a value in both codes.", "errors_from_the_lines_bend_and_any_leak_alone": {"permittivity": 0.0006, "inverse_capacitance_m2_per_F": 0.02}, "electronic_permittivity": 2.21, "inverse_interface_capacitance_m2_per_F": 8.0, "added_oxide_thickness_A": 2.8}, "bulk_crystal": {"method": "The dielectric response of the film's bulk crystal in r²SCAN+rVV10, along the film's normal, at 0 K and in a fixed cell", "program": "our DFT code", "known_error": "Against measurements, the electronic value was 5% too high on average (41 crystals). The static one was a median of 5% off (43), but up to 60% too high where a mode is soft, and over three times too high in rutile.", "pressure_at_this_lattice_GPa": -0.5, "static_permittivity": 7.05, "electronic_permittivity": 2.2}, "structure": {"about": "As relaxed above. The first 66 atoms are the film's.", "cell_in_the_plane_A": [[0.0, 5.427], [-7.675, 0.0]], "symbols": "Ca F F Ca F F Ca F F Ca F F Ca F F Ca F F Ca F F Ca F F Ca F F Ca F F Ca F F Ca F F Ca F F Ca F F Ca F F Ca F F Ca F F Ca F F Ca F F Ca F F Ca F F Ca F F O Ru O O Ru O O Ru O O Ru O O Ru O O Ru O O Ru O O Ru O O Ru O O Ru O O Ru O O Ru O O Ru O O Ru O O Ru O O Ru O O Ru O O Ru O", "positions_A": "-3.92 5.55 40.11; -2.00 1.41 40.28; -2.00 4.25 40.28; -2.00 2.83 38.43; -3.92 4.18 38.33; -3.92 1.48 38.33; -3.92 5.55 36.41; -2.00 1.47 36.45; -2.00 4.19 36.45; -2.00 2.83 34.54; -3.92 4.19 34.52; -3.92 1.48 34.52; -3.92 0.12 32.61; -2.00 1.47 32.62; -2.00 4.19 32.62; -2.00 2.83 30.70; -3.91 4.18 30.70; -3.93 1.47 30.70; -3.92 0.11 28.79; -2.00 1.47 28.80; -2.00 4.18 28.78; -2.00 2.83 26.87; -3.94 4.18 26.89; -3.88 1.46 26.86; -3.91 5.53 24.95; -1.99 1.45 24.86; -2.01 4.19 25.03; -2.01 2.69 22.95; -3.82 4.04 23.13; -4.17 1.33 22.94; -3.83 5.24 21.15; -2.00 1.04 21.51; -1.97 3.93 20.95; -7.76 5.55 40.11; -5.84 1.41 40.28; -5.84 4.25 40.28; -5.84 2.83 38.43; -7.76 4.18 38.33; -7.76 1.48 38.33; -7.76 5.55 36.41; -5.84 1.47 36.45; -5.84 4.19 36.45; -5.84 2.83 34.54; -7.76 4.19 34.52; -7.76 1.48 34.52; -0.08 0.12 32.61; -5.84 1.47 32.62; -5.84 4.19 32.62; -5.84 2.83 30.71; -0.09 4.18 30.70; -7.75 1.47 30.70; -7.76 0.11 28.79; -5.84 1.47 28.78; -5.84 4.19 28.81; -5.84 2.83 26.91; -7.74 4.18 26.88; -0.12 1.46 26.87; -0.09 5.52 24.95; -5.85 1.49 25.04; -5.84 4.21 24.98; -5.83 2.86 23.16; -0.19 4.04 23.14; -7.48 1.34 22.89; -0.18 5.27 21.17; -4.62 1.15 19.60; -5.87 4.31 21.44; -6.96 3.03 6.00; -0.23 4.41 6.91; -6.06 4.29 7.76; -0.96 3.37 8.30; -0.18 1.76 9.15; -7.09 0.14 10.01; -7.09 2.85 10.54; -0.19 4.46 11.40; -6.08 4.27 12.25; -0.97 3.37 12.78; -0.19 1.75 13.63; -7.08 0.13 14.48; -7.08 2.85 15.02; -0.17 4.47 15.87; -6.07 4.29 16.77; -0.97 3.40 17.27; -0.24 1.68 18.03; -7.08 0.24 19.05; -1.84 4.84 6.00; -2.79 0.79 6.91; -0.95 0.67 7.76; -3.52 5.18 8.30; -2.74 3.57 9.15; -1.97 1.95 10.01; -1.97 4.66 10.54; -2.75 0.84 11.40; -0.97 0.66 12.25; -3.52 5.18 12.78; -2.75 3.56 13.63; -1.98 1.94 14.49; -1.97 4.66 15.02; -2.76 0.84 15.88; -0.97 0.64 16.68; -3.50 5.20 17.29; -2.78 3.49 18.14; -1.85 2.06 18.95; -4.40 1.22 6.00; -5.35 2.60 6.91; -3.51 2.48 7.76; -6.08 1.56 8.30; -5.30 5.38 9.15; -4.53 3.76 10.01; -4.53 1.04 10.54; -5.31 2.65 11.40; -3.52 2.46 12.25; -6.08 1.56 12.78; -5.31 5.37 13.63; -4.53 3.76 14.49; -4.54 1.05 15.03; -5.30 2.69 15.89; -3.53 2.47 16.73; -6.08 1.59 17.28; -5.32 5.38 18.14; -4.34 3.97 19.10"}, "notes_on_the_results": {"warnings": ["At the interface, 1 F of the film's atoms lost at least half of their bonds within it."]}, "run_times": ["structure search with the learned potential PET-MAD and D3 (120 atoms): 332 s on 16 vCPUs (AMD EPYC).", "r²SCAN+rVV10 relaxation of the stack in our DFT code (120 atoms): 535 s on 16 vCPUs (AMD EPYC).", "r²SCAN+rVV10 gating of the stack with frozen ions in our DFT code (120 atoms): 807 s on 16 vCPUs (AMD EPYC).", "r²SCAN+rVV10 gating of the stack with relaxed ions in our DFT code (120 atoms): 1,496 s on 32 vCPUs (AMD EPYC).", "r²SCAN+rVV10 dielectric response of the bulk crystal in our DFT code (3 atoms): 15 s on 16 vCPUs (AMD EPYC)."]}